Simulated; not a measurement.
{"film": "amorphous In–Ga–Zn oxide (In:Ga:Zn = 5:1:3)", "defect": "one F in place of an O", "series": "F atoms in place of O in amorphous In–Ga–Zn oxide (In:Ga:Zn = 5:1:3), from site to site", "method": "Plane-wave PAW DFT in our DFT code, at the one k-point (¼, ¼, ¼) and at the film's own fixed lattice. r²SCAN found the structures, with the middle of a smooth cutoff at 330 eV in the searches and then at 540 eV. HSE06, DD-PBE0 and HISS are single points at those structures, at 510 eV. DD-PBE0 has 1/ε∞ = 0.255 of exact exchange, by the film's calculated ε∞, and HISS is a double range-separated hybrid. An even number of electrons was relaxed without spin, and then tested for a lower magnetic state in r²SCAN, but not in the hybrids. \"HSE06, relaxed\" is no single point, but has each structure converged again in HSE06. At each charge DFT relaxed starting structures about the site. Where a first round of those gave a form of the wanted sort, with an even number of electrons, a learned potential proposed more. The lowest form of that sort was taken, which needn't be the lowest in the cell. Where hops were searched, it then settled, step by step, into any lower minimum that it reaches with its charge kept, either over less than 0.2 eV or, if that minimum is no hop away, by a way no higher than its lowest hop. The film wasn't annealed about it. At +1 it's the ion F⁻ at the chosen O's site, or within 2.5 Å of it. At −1, r²SCAN searched for a form that traps two further electrons on metals, of which one lies within 4.2 Å of that site or of the ion. Where there is none, or the level (+1/−1) lies over the conduction edge, it's a shallow donor as far as this search shows, and any such trap is at most metastable. Its starts had the ion at or beside its site, so that form and level are for an ion that has had no time to diffuse away. Parting into a neutral vacancy and a distant ion is often lower, and is estimated apart, where both were calculated. That adds the vacancy's formation energy to that of the added ion that is its cell's lowest in r²SCAN, with no interaction or barrier. Charge 0 wasn't searched, since all three traps of one electron that we tested gave it to the band in a larger cell. A formation energy has the Fermi level at the same method's conduction edge, counts F from ½F₂ and O from ½O₂ at rest, and has Kumagai and Oba's correction for a charge's images. A level (q/q′) is the Fermi level at which those charges' lowest forms tie. Unless they say otherwise, levels are counted from the same method's conduction edge in the perfect cell, with its atoms at rest, so a positive one is in the band. The valence edge is that cell's highest filled level, and a level under it means that the holes would rather be in the band. Two charges' forms may lie at different places, and what is calculated from both then includes the energy of that move. The edges are from a 2×2×2 mesh through Γ. Electrons that spread over more than a quarter of the atoms are the band's, and give no value. Atoms' charges and spins, lengths and harmonic wavenumbers are r²SCAN's, the last with all but the defect's own atoms held. A free energy adds the ideal gases, those atoms' modes and an O₂'s spin states, less the chosen O's three modes for each O of the film that those atoms include or replace, and no other change in the film's vibrations or edges. To see whether the glass itself had relaxed, each of r²SCAN's forms was undone and relaxed, which can miss a gain. A form one hop away wasn't, and may include one. It's the end of a hop that was recorded, and others may end lower. In, Ga and Zn count as bonded to O, F or N within 2.65, 2.35 and 2.5 Å, and to Cl within 0.35 more. Two anions are bonded within 2.1 Å, or 2.3 with Cl. A metal's count of O leaves out an added O₂. Its bond to O is broken or made if it passes that length by 0.15 Å on both sides. Coordinates are in Å from the middle of the defect's anions, or from the O that has most of a lone hole, as are a form's distances to the chosen site and to other forms. The film's change leaves out any atom that is added or taken out, with its bonds.", "film's_making": "The film is modelled by 6 cubic, periodic and stoichiometric cells of 168 atoms, with no surface and no hydrogen of their own. A learned potential cooled each from a melt, at 10 K/ps from 1,900 to 700 K, at no pressure. 2 more of this film's cells were dropped for beginning to crystallise. r²SCAN relaxed the cells to zero pressure, though a cube keeps a shear stress of about 1 GPa, and aged them: it put a vacancy (neutral, and +2) or a proton at each O, or a hydride beside each metal atom, relaxed, undid that and relaxed again, and kept any form that was over 0.04 eV lower with no O–O or metal–metal bond. A wider search can still find lower ones. A sputtered or ALD film isn't made so, and its structure may differ.", "known_errors": "At 30 sites of ten such defects in three compositions, r²SCAN's search was repeated with up to twice the starts and other random shakes. Of their 55 forms, 51 kept their energy within 0.05 eV. The other four differed by 0.3 to 0.5 eV (20 to 35% of r²SCAN's mean gap), two each way, so a search can miss a lower form. The two that fell were among the five traps beside F or Cl, so the level (+1/−1) may well be too high, there by 0.15 eV. In cells four times as large, relaxed again in r²SCAN at the lower cutoff and with no new search, 55 formation energies moved by 0.13 eV, and 39 levels by 0.12 (root mean squares; both about 9% of that gap). Those of charged added O, of two holes and of two trapped electrons moved by up to 0.5. At the same structures, 16 r²SCAN levels differed in VASP by 0.04 eV, and 47 formation energies by 0.08 (root mean squares; 3 and 6% of that gap). From each method's conduction edge, 27 two-electron levels of added O, and of N, F or Cl in an O's place, lay on average 0.60 eV higher in r²SCAN than in the RPA with G₀W₀'s edge, and 0.42 higher in HSE06 (20 and 14% of G₀W₀'s gap). DD-PBE0's and HISS's differed from the RPA's by 2 and 4% of it (root mean squares).", "lab_check": "No energy or level of this defect in an amorphous film was compared with a measurement, so those and their trends with composition are unchecked. In crystals, the enthalpies of making ZnF₂ and GaF₃ from their metals' oxides and F₂, with O₂ given off, were compared with measured ones, at 298 K and with r²SCAN's harmonic modes. HSE06's were 2.5% off (0.05 eV for each F; a root mean square), within our bar of 0.2 eV, r²SCAN's and DD-PBE0's 3%, and HISS's 6%. In crystalline In₂O₃ and ZnO, r²SCAN's search found no form that traps further electrons. That agrees with measured films of In₂O₃ and (Mg,Zn)O, in which F is a shallow donor, though most of their F gives no carrier. HSE06's gap of amorphous InGaZnO₄ is 21% under measured ones, and DD-PBE0's and HISS's are 8 to 9% over.", "cell": {"atoms": "In40 Ga8 Zn24 O96", "side_Å": 12.96, "film's_density_g/cm³": 6.31}, "site": "cell 3, site 164 (In3Ga), an O that was chosen at random, apart from its cell's others", "that_O_in_the_perfect_film": {"its_metals_(and_how_many_O_each_has)": "Ga at 1.88 Å (5 O), In at 2.16 Å (6 O), In at 2.18 Å (5 O), In at 2.23 Å (6 O)", "Bader_charge_e": -1.32, "electron's_potential_energy_over_the_mean_at_O_eV": 0.14, "atoms_within_3.5_Å_of_it_xyz": "O 0.00 0.00 0.00; Ga 0.92 0.66 -1.50; In 0.55 -1.52 1.43; In -1.19 1.14 1.42; In -1.66 -1.07 -1.03; O -0.57 0.07 -2.58; O -1.46 -0.88 2.13; O -2.68 0.58 -0.03; O 2.03 0.03 1.89; O -0.67 -2.72 0.02; O 2.45 1.47 -0.64; O 0.12 2.73 1.07; O 2.17 -0.84 -1.83; O 0.33 2.48 -2.10; O 2.22 -2.37 0.52; In 3.31 -0.43 0.11"}, "cell's_gap_eV": {"r²SCAN": 0.97, "HSE06": 2.04, "DD-PBE0": 2.78, "HISS": 2.94, "HSE06, relaxed": 2.08}, "calculated_static_permittivity_in_the_correction": 14.3, "charges": [{"charge": "+1", "starting_structures": "26", "it_is": "a fluoride ion", "its_anions": [{"atom": "F", "its_metals_(and_how_many_O_each_has)": "Ga at 2.01 Å (4 O), In at 2.29 Å (5 O), In at 2.35 Å (5 O), In at 2.38 Å (5 O)", "Bader_charge_e": -0.81}], "from_the_chosen_site_Å": 0.1, "film's_change": {"furthest_move": "O by 0.30 Å"}, "atoms_within_3.5_Å_xyz": "F 0.00 0.00 0.00; Ga 0.93 0.67 -1.65; In 0.50 -1.63 1.53; In -1.33 1.13 1.57; In -1.81 -1.13 -1.06; O -0.65 0.02 -2.50; O 1.88 -0.03 1.92; O -1.47 -0.91 2.11; O 2.28 1.39 -0.56; O -2.69 0.53 -0.02; O -0.73 -2.67 0.00; O -0.02 2.65 1.04; O 2.08 -0.87 -1.86; O 2.14 -2.39 0.51; In 3.23 -0.44 0.10; O 0.25 2.45 -2.14", "its_own_atoms'_wavenumbers_cm⁻¹": [380, 306, 259], "formation_energy_eV": {"r²SCAN": -1.52, "HSE06": -1.31, "DD-PBE0": -0.99, "HISS": -0.94, "HSE06, relaxed": -1.25}, "of_which_the_images'_correction_in_r²SCAN_eV": 0.1, "to_add_for_a_free_energy_eV": {"against": "1 bar of F₂ and 0.2 bar of O₂"}}, {"charge": "−1", "starting_structures": "46, of which 34 shared their charge with a band, or had no bond to hold it", "it_is": "a fluoride ion, with two electrons trapped near it", "its_anions": [{"atom": "F", "its_metals_(and_how_many_O_each_has)": "Ga at 1.99 Å (4 O), In at 2.28 Å (5 O), In at 2.36 Å (4 O), In at 2.39 Å (5 O)", "Bader_charge_e": -0.83}], "trapped_electrons": {"of_the_highest_filled_level": "In with 4 O has 21% (and gains 0.67 e), In with 4 O has 11% (and gains 0.32 e)", "closest_of_those_metals": "In–In at 2.94 Å, against 3.84 in the perfect film"}, "from_the_chosen_site_Å": 0.1, "film's_change": {"furthest_move": "O by 1.93 Å", "move_over_0.5_Å": "3 O, 1 In and 2 Zn", "bonds_broken": "1 In–O, 1 Ga–O and 2 Zn–O", "bonds_made": "3 In–O and 2 Zn–O"}, "atoms_within_3.5_Å_xyz": "F 0.00 0.00 0.00; Ga 0.93 0.76 -1.59; In 0.47 -1.50 1.65; In -1.40 1.37 1.31; In -1.83 -1.14 -1.04; O -0.66 0.10 -2.44; O 2.18 1.49 -0.37; O -0.72 -2.58 0.09; O -1.49 -0.76 2.12; O 1.90 0.02 2.06; O -2.77 0.49 -0.06; O 2.10 -0.77 -1.84; In 1.38 2.33 1.39; O 2.06 -2.25 0.48; In 3.22 -0.32 0.21; O 0.32 2.54 -2.13", "its_own_atoms'_wavenumbers_cm⁻¹": [398, 299, 241], "trapped_electrons'_Kohn–Sham_level_from_the_conduction_edge_eV": {"r²SCAN": -0.04, "HSE06": -0.54, "DD-PBE0": -1.21, "HISS": -0.98, "HSE06, relaxed": -0.72}, "formation_energy_eV": {"r²SCAN": 0.58, "HSE06": 0.57, "DD-PBE0": 0.26, "HISS": 0.49, "HSE06, relaxed": 0.53}, "of_which_the_images'_correction_in_r²SCAN_eV": 0.07, "to_add_for_a_free_energy_eV": {"against": "1 bar of F₂ and 0.2 bar of O₂"}}], "between_the_charges'_forms_in_r²SCAN_Å": {"+1 and −1": 0.0}, "levels_from_the_conduction_edge_eV": {"(+1/−1)": {"r²SCAN": 1.05, "HSE06": 0.94, "DD-PBE0": 0.63, "HISS": 0.72, "HSE06, relaxed": 0.89}}, "stablest_of_these_charges_at_the_conduction_edge,_before_any_hop": {"r²SCAN": "+1", "HSE06": "+1", "DD-PBE0": "+1", "HISS": "+1", "HSE06, relaxed": "+1"}, "those_methods_agree_on_it": true, "formation_energy_of_this_site's_bare_vacancy,_before_any_settling_elsewhere,_by_charge_eV": {"+2": {"r²SCAN": 2.3, "HSE06": 2.48, "DD-PBE0": 3.14, "HISS": 3.6, "HSE06, relaxed": 2.56}, "0": {"r²SCAN": 3.6, "HSE06": 3.36, "DD-PBE0": 3.39, "HISS": 3.84, "HSE06, relaxed": 3.36}}, "energy_of_filling_it_from_½F₂,_with_electrons_at_the_conduction_edge_eV": {"from charge 0 to +1": {"r²SCAN": -5.11, "HSE06": -4.66, "DD-PBE0": -4.38, "HISS": -4.78, "HSE06, relaxed": -4.61}, "from charge +2 to +1": {"r²SCAN": -3.82, "HSE06": -3.78, "DD-PBE0": -4.13, "HISS": -4.53, "HSE06, relaxed": -3.81}}, "if_it_parts_into_that_vacancy_and_a_distant_ion": {"added_ions_compared_in_this_cell": 2, "formation_energy_of_the_lowest_at_−1_eV": {"r²SCAN": -2.65, "HSE06": -2.57, "DD-PBE0": -2.92, "HISS": -3.31, "HSE06, relaxed": -2.6}, "its_sum_with_the_neutral_vacancy's_eV": {"r²SCAN": 0.95, "HSE06": 0.78, "DD-PBE0": 0.47, "HISS": 0.53, "HSE06, relaxed": 0.75}, "that_sum_over_the_searched_form_at_−1_eV": {"r²SCAN": 0.36, "HSE06": 0.21, "DD-PBE0": 0.21, "HISS": 0.04, "HSE06, relaxed": 0.22}, "level_(+1/−1)_with_that_sum,_from_the_conduction_edge_eV": {"r²SCAN": 1.23, "HSE06": 1.05, "DD-PBE0": 0.73, "HISS": 0.74, "HSE06, relaxed": 1.0}, "note": "The bare vacancy is shallow in r²SCAN, so the band may take its electrons."}, "notes": ["At charge −1, in r²SCAN, the highest filled level lies over the conduction edge or within 0.3 eV of it, so in a larger cell the band may take its electrons.", "At charge −1, the film doesn't go back once the defect is undone, but in r²SCAN stays 0.62 eV over where it began.", "In r²SCAN, HSE06, DD-PBE0, HISS and relaxed HSE06 it's a shallow donor here, unless the ion can leave its site behind, and this form at −1 is at most metastable."], "note_on_the_runs": "A run of rough relaxations has up to four, with the time of all and the steps of the longest.", "run_times": ["rough r²SCAN relaxations of a search, in our DFT code, 30 runs (168 atoms): 115 to 2,199 s each on 4 vCPUs (AMD EPYC, Intel Xeon).", "relaxations with a learned potential, and not DFT (168 atoms): 6 s on one shared H100.", "r²SCAN relaxation and single point, in our DFT code, 4 runs (168 atoms): 184 to 579 s each on 8 vCPUs (AMD EPYC, Intel Xeon).", "single points in HSE06, DD-PBE0, HISS, with the search for lower states, in our DFT code, 2 runs (168 atoms): 38 to 91 s each on one H100.", "HSE06 relaxation and single point, in our DFT code, 2 runs (168 atoms): 22 to 25 s each on one H100.", "r²SCAN force constants by finite differences, in our DFT code, 3 runs (168 atoms): 230 to 366 s each on 8 vCPUs (AMD EPYC, Intel Xeon).", "the molecule F₂ in each method, with its modes, in our DFT code (2 atoms): 210 s on 8 vCPUs (AMD EPYC 9755).", "the molecule O₂ in each method, in our DFT code (2 atoms): 43 s on one H200.", "rough r²SCAN relaxations of a search, in our DFT code (168 atoms): 79 s on 8 vCPUs (AMD EPYC).", "single points in HSE06, DD-PBE0, HISS, with the search for lower states, in our DFT code (168 atoms): 52 s on one H200.", "HSE06 relaxation and single point, in our DFT code (168 atoms): 21 s on one H200.", "single points in r²SCAN, HSE06, DD-PBE0, HISS, with the search for lower states, in our DFT code (168 atoms): 120 s on one H200.", "single points in HSE06, with the search for lower states, in our DFT code (168 atoms): 35 s on one H200."]}